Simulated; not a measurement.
{"formula": "Ag2ZnSiTe4", "space_group": "I-4", "property": "Raman spectrum", "method": {"name": "harmonic modes at Γ, from force constants by displacements in r²SCAN+rVV10, and Born charges and Raman tensors by perturbation theory in r²SCAN, with Placzek's formula for a powder's areas at 532 nm and 300 K, off resonance", "program": "The DFT code, with our own scripts for the modes, their symmetries and their areas", "known_error": "In our tests on 40 insulators, half of 110 measured Raman lines were met within 1.4%, and nine in ten within 7%; the line of largest area was the one that is measured strongest in 8 of 10 crystals (whose spectra we took from memory), and no efficiency was set against a measured one."}, "notes": ["Strongest means of largest area. Widths aren't calculated, and a narrow line may stand taller.", "Only a few kinds of bond are examined in naming a mode's motion, so it may also stretch others.", "The values leave out spin–orbit coupling.", "The remaining notes are on the crystal's structure and ground state.", "r²SCAN+rVV10 puts Cu's and Ag's filled d levels too high, so such a compound's gap is typically 0.6 to 1.1 eV too narrow, and can close.", "With spin–orbit coupling a gap in r²SCAN+rVV10 is usually too narrow, so it needn't be nearer the real one than the gap without."], "caution": "Some of these results are doubtful; see the notes after them.", "structure": {"cell": {"a": 6.303, "c": 11.816}, "sites": [["Ag", "2a", 0, 0, 0], ["Ag", "2c", 0, 0.5, 0.25], ["Zn", "2b", 0, 0, 0.5], ["Si", "2d", 0, 0.5, 0.75], ["Te", "8g", 0.2243, 0.2593, 0.6269]], "relaxed_in": "r²SCAN+rVV10", "starting_structure": "a calculated one, made by putting other elements into a structure from the Materials Project or the Crystallography Open Database and relaxing it with the learned potential PET-OMat"}, "values": {"lines_allowed_by_symmetry": 15, "strongest_line_cm-1": 151, "strongest_line_percent_of_area": 46, "strongest_line_efficiency_1e-9_per_cm_per_sr": 9400, "total_efficiency_1e-9_per_cm_per_sr": 21000, "lines": [{"frequency_cm-1": 25, "symmetry": "E", "area_percent_of_strongest": null, "kinetic_energy_and_motion": "Ag 52%, Te 43%"}, {"frequency_cm-1": 50, "symmetry": "B", "area_percent_of_strongest": 9, "kinetic_energy_and_motion": "Ag 46%, Te 32%, Zn 21%"}, {"frequency_cm-1": 61, "symmetry": "B", "area_percent_of_strongest": 4, "kinetic_energy_and_motion": "Ag 65%, Te 29%"}, {"frequency_cm-1": 71, "symmetry": "E", "area_percent_of_strongest": 12, "kinetic_energy_and_motion": "Te 53%, Ag 23%, Zn 18%"}, {"frequency_cm-1": 115, "symmetry": "E", "area_percent_of_strongest": 6, "kinetic_energy_and_motion": "Ag 56%, Te 34%"}, {"frequency_cm-1": 125, "symmetry": "A", "area_percent_of_strongest": 5, "kinetic_energy_and_motion": "Te 100%"}, {"frequency_cm-1": 128, "symmetry": "A", "area_percent_of_strongest": 31, "kinetic_energy_and_motion": "Te 100%"}, {"frequency_cm-1": 131, "symmetry": "B", "area_percent_of_strongest": 6, "kinetic_energy_and_motion": "Te 46%, Ag 34%, Zn 19%"}, {"frequency_cm-1": 133, "symmetry": "B", "area_percent_of_strongest": 10, "kinetic_energy_and_motion": "Te 71%, Ag 27%"}, {"frequency_cm-1": 140, "symmetry": "E", "area_percent_of_strongest": 18, "kinetic_energy_and_motion": "Te 58%, Ag 41%"}, {"frequency_cm-1": 151, "symmetry": "A", "area_percent_of_strongest": 100, "kinetic_energy_and_motion": "Te 100%"}, {"frequency_cm-1": 180, "symmetry": "E", "area_percent_of_strongest": 11, "kinetic_energy_and_motion": "Zn 60%, Te 39%; stretches Zn–Te"}, {"frequency_cm-1": 180, "symmetry": "B", "area_percent_of_strongest": 3, "kinetic_energy_and_motion": "Te 49%, Zn 49%; stretches Zn–Te"}, {"frequency_cm-1": 336, "symmetry": "E", "area_percent_of_strongest": "<1", "kinetic_energy_and_motion": "Si 89%; stretches Si–Te"}, {"frequency_cm-1": 339, "symmetry": "B", "area_percent_of_strongest": 1, "kinetic_energy_and_motion": "Si 89%; stretches Si–Te"}], "optical_modes_by_where_symmetry_allows_them": {"Raman": "3A", "Raman and infrared": "6B + 6E"}, "mean_electronic_permittivity": 9.25}, "ground_state": {"method": "r²SCAN+rVV10", "program": "dft", "energy_above_hull_meV_per_atom": 1, "magnetic_order": "none"}, "notes_on_the_results": {"notes": ["Its lines under 50 cm⁻¹ aren't counted among the strongest, in the shares or in the efficiencies. They lie close to the laser's own line, and their areas go nearly as the inverse square of an unsure frequency. As calculated, and in percent of the strongest line above 50 cm⁻¹, the area is 4 at 25 cm⁻¹.", "In the vibration at 151 cm⁻¹, with the largest move of an atom taken as 0.1 Å, the first-order changes of length include +0.10 Å for Si–Te (2.53 Å long), −0.06 Å for Zn–Te (2.63 Å long) and −0.03 to −0.02 Å for Ag–Te (2.75 to 2.79 Å long).", "For the three strongest lines above 50 cm⁻¹, the sites with at least 15% of the kinetic energy are: Te (100%) in the A line at 151 cm⁻¹; Te (100%) in the A line at 128 cm⁻¹; Te (58%) and Ag1 (33%) in the E line at 140 cm⁻¹. An element's sites are numbered in the structure's order.", "With a least direct gap of only 1.10 eV in r²SCAN+rVV10, the Raman strengths are rough, and in our test a gap of 1.2 eV gave ZnO the wrong strongest line. They grow fast as a gap narrows, so any error in the gap shows in them, and a laser of 2.33 eV that is near the real gap, or above it, gives other strengths, by resonance.", "Polar modes are given at their transverse frequencies, with only the Raman area that is scattered within about 15 cm⁻¹ of those. Their longitudinal and oblique waves scatter at other frequencies, up to 347 cm⁻¹, and are left out of the lines, the total and the shares.", "A separate calculation of its harmonic spectrum, by frozen waves, found no imaginary mode at its own wavevectors."]}, "run_times": {"this_property": ["r²SCAN+rVV10 finite-difference Γ-point phonons with their ground state (8 atoms, 5×5×5 k-mesh): 7 s on one H100 GPU.", "r²SCAN DFPT permittivity and Born charges with their ground state (8 atoms, 5×5×5 k-mesh, 7×7×7 k-mesh for the density and further k-points of its own for the field's response): 6.0 min on 4 vCPUs (Intel Xeon Platinum 8488C).", "r²SCAN DFPT Raman tensors and χ⁽²⁾ with their ground state (8 atoms, 4×4×4 k-mesh, 9×9×9 k-mesh for the density and further k-points of its own for the field's response): 10 min on 16 vCPUs (AMD EPYC).", "Together these used 3.2 vCPU-hours and 7 s of an H100."]}}